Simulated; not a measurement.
{"formula": "HfSiO4", "space_group": "I4_1/amd", "property": "Seebeck coefficient against doping and temperature", "of": {"carriers": "electrons"}, "method": {"name": "Boltzmann equation at a constant relaxation time, on r²SCAN's bands with spin–orbit coupling", "program": "The DFT code and BoltzTraP2 26.3.1", "known_error": "In our only tests with gaps over 1 eV in r²SCAN, on three oxides and TiCoSb, whose gaps reach 2.2 eV, it fell short of all 14 measured coefficients, typically by a third."}, "notes": ["BoltzTraP2 interpolated the bands from 157 k-points that symmetry leaves distinct, and misses further points near the edges by about 1 meV.", "Each mass is that of one parabolic band with as many electrons and the same conductivity or Seebeck coefficient.", "The values without an axis are for grains of all orientations side by side.", "While one sign of carrier conducts, the coefficient depends on how the relaxation time changes with energy, and not on its length. The second set of values has scattering in proportion to the density of states, which in doped crystals missed measurements by more, nearly always falling short, and sometimes had the wrong sign.", "Doping only moves the Fermi level in the static crystal's bands, which is crude at 10²¹ per cm³. Phonon drag and polarons are left out, and whether the crystal can be so doped or so heated isn't calculated.", "The remaining notes are on the crystal's structure and ground state.", "The gap in r²SCAN is typically 20 to 30% too narrow, by our tests."], "caution": "Some of these results are doubtful; see the notes after them.", "values": {"net_doping_per_cm3": [1e+18, 1e+19, 1e+20, 1e+21], "seebeck_coefficient_microvolt_per_K": {"300 K": [-777, -579, -380, -180], "600 K": [-827, -629, -430, -231], "900 K": [-853, -655, -456, -257]}, "seebeck_coefficient_with_scattering_by_density_of_states_microvolt_per_K": {"300 K": [-761, -562, -364, -166], "600 K": [-809, -610, -412, -212], "900 K": [-838, -640, -441, -242]}, "seebeck_coefficient_by_axis_microvolt_per_K": {"a": {"300 K": [-779, -580, -381, -180], "600 K": [-827, -629, -430, -230], "900 K": [-853, -654, -456, -256]}, "c": {"300 K": [-744, -546, -348, -157], "600 K": [-824, -626, -428, -234], "900 K": [-872, -674, -475, -280]}}, "conductivity_over_relaxation_time_1e18_per_ohm_m_s": {"300 K": [0.011, 0.11, 1.1, 12], "600 K": [0.011, 0.11, 1.1, 11], "900 K": [0.0097, 0.097, 0.96, 9.4]}, "conductivity_over_relaxation_time_by_axis_1e18_per_ohm_m_s": {"a": {"300 K": [0.016, 0.16, 1.6, 17], "600 K": [0.016, 0.16, 1.6, 16], "900 K": [0.014, 0.14, 1.4, 14]}, "c": {"300 K": [0.0012, 0.012, 0.12, 1.1], "600 K": [0.001, 0.01, 0.1, 0.98], "900 K": [0.00094, 0.0094, 0.094, 0.93]}}, "fermi_level_above_the_conduction_band_bottom_eV": {"300 K": [-0.17, -0.12, -0.06, 0.02], "600 K": [-0.39, -0.27, -0.15, -0.02], "900 K": [-0.63, -0.45, -0.27, -0.08]}, "conductivity_mass_in_electron_masses": {"300 K": [2.6, 2.6, 2.6, 2.4], "600 K": [2.6, 2.6, 2.6, 2.6], "900 K": [2.9, 2.9, 2.9, 3.0]}, "seebeck_mass_in_electron_masses": {"300 K": [9.0, 9.0, 8.9, 8.0], "600 K": [6.6, 6.6, 6.6, 6.2], "900 K": [5.4, 5.4, 5.4, 5.2]}, "highest_power_factor_over_relaxation_time_1e10_W_per_m_K2_s": {"300 K": 37, "600 K": 57, "900 K": 62}, "doping_at_that_power_factor_per_cm3": {"300 K": 1e+21, "600 K": 1e+21, "900 K": 1e+21}, "seebeck_coefficient_at_that_power_factor_microvolt_per_K": {"300 K": -180, "600 K": -231, "900 K": -257}, "gap_of_these_bands_eV": 5.99}, "structure": {"origin_choice": 2, "cell": {"a": 6.582, "c": 5.971}, "sites": [["Hf", "4a", 0, 0.75, 0.125], ["Si", "4b", 0, 0.25, 0.375], ["O", "16h", 0, 0.0654, 0.1949]], "relaxed_in": "r²SCAN", "starting_structure": "a measured one from the Crystallography Open Database"}, "ground_state": {"method": "r²SCAN", "program": "dft", "energy_above_hull_meV_per_atom": 0, "magnetic_order": "none"}, "notes_on_the_results": {"notes": ["The bands have a gap of 5.99 eV, against a gap of 6.00 eV without spin–orbit coupling.", "Within 0.3 eV of their bottom, the conduction bands have minima at the zone-boundary point k = (0.5, 0.5, 0.5) (2 valleys) and at the zone-boundary point k = (0.5, 0.5, 0) (2 valleys, 0.02 eV higher). Here k is in the reciprocal axes of the conventional cell. Valleys with a barrier of under 15 meV between them count as one.", "The highest power factor is sought among the dopings of 10¹⁷ to 10²¹ per cm³ that give the coefficient the carriers' own sign, and leave the Fermi level within 0.5 eV of the gap. At 300, 600 and 900 K it is still rising at one of those limits."]}, "run_times": {"this_property": ["r²SCAN+SOC single point with band energies, 2 runs (12 atoms, 4×4×4 k-mesh): 29 s (bands at 40 k-points) and 96 s (bands at 147 k-points) on 16 vCPUs (AMD EPYC).", "r²SCAN+SOC single point with band energies (12 atoms, 4×4×4 k-mesh, bands at 10 k-points): 45 s on 4 vCPUs (AMD EPYC).", "BoltzTraP2, band interpolation and Boltzmann transport (12 atoms, 13 bands, 157 irreducible k-points): 10 s on 4 vCPUs (AMD EPYC).", "BoltzTraP2, band interpolation and search for valleys (12 atoms, 13 bands, 157 irreducible k-points): 2 s on 4 vCPUs (AMD EPYC).", "Together these used 37 vCPU-minutes."]}}